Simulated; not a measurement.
{"formula": "Co5Ir3", "space_group": "Cmmm", "property": "Mössbauer parameters", "of": {"nucleus": "193Ir"}, "method": {"name": "r²SCAN", "program": "dft", "known_error": "These runs use the DFT code's usual PAW data, as the ground state did."}, "notes": ["The hyperfine field rests on the calculated magnetic order, leaves out its orbital and dipolar parts, which can be as large, and isn't given as a value. It has hardly been tested at this nucleus, and may be several times off.", "Spin–orbit coupling is left out, which can move the gradients at and beside Ir. In our tests it moved some heavy elements' by next to nothing, and Bi's in Bi₂Se₃ by over half.", "The gradients are those of the magnetic state, whose order, uneven filling of the orbitals or slight distortion can give a site a gradient or an asymmetry that the structure's symmetry forbids.", "The remaining notes are on the crystal's structure and ground state.", "r²SCAN puts the magnetic metals Cr, Fe and Co too low in energy beside many of their compounds, so one that has been made can seem unstable, most of all where that element is among its competing phases.", "The magnetic orders were compared without spin–orbit coupling, which is strong on Ir, and can change which is lowest.", "r²SCAN can give a metal moments that are too large, or that the real one lacks, and can choose the wrong order."], "caution": "The crystal's structure or ground state is in some doubt; see the notes after the results.", "structure": {"cell": {"a": 7.272, "b": 7.444, "c": 3.697}, "sites": [["Co", "2a", 0, 0, 0], ["Co", "4e", 0.25, 0.25, 0], ["Co", "4h", 0.2478, 0, 0.5], ["Ir", "2b", 0.5, 0, 0], ["Ir", "4j", 0, 0.2409, 0.5]], "relaxed_in": "r²SCAN", "starting_structure": "a calculated one from the Alexandria database"}, "values": {"sites": {"Ir1": {"isomer_shift_mm_per_s": 0.49, "quadrupole_splitting_mm_per_s": -0.98, "Vzz_1e21_V_per_m2": -6.17, "asymmetry": 0.42, "Vzz_axis": "along b", "contact_hyperfine_field_T": null}, "Ir2": {"isomer_shift_mm_per_s": 0.51, "quadrupole_splitting_mm_per_s": 0.5, "Vzz_1e21_V_per_m2": 3.06, "asymmetry": 0.55, "Vzz_axis": "along a", "contact_hyperfine_field_T": null}}, "mean_isomer_shift_mm_per_s": 0.5}, "ground_state": {"method": "r²SCAN", "program": "dft", "energy_above_hull_meV_per_atom": 61, "magnetic_order": "ferromagnetic"}, "notes_on_the_results": {"notes": ["The parameters are for atoms at rest. Velocities are for the γ ray of 73 keV. The splitting has the sign of eQVzz, for the ground level's tabulated quadrupole moment Q of +751 mb (Stone, IAEA, INDC(NDS)-0833, 2021). A site's number counts its element's sites in the structure's order.", "At Ir1 the calculation gives a contact hyperfine field of −68.2 T, counted as positive along the crystal's net spin moment.", "At Ir2 the calculation gives a contact hyperfine field of −91.9 T, counted as positive along the crystal's net spin moment.", "By Löwdin's projections in the DFT code, Ir1's d orbitals hold 8.05 electrons, and dxy + dx²−y² − (dxz + dyz)/2 − dz² is +0.06, with z along the axis of Vzz; Ir2's d orbitals hold 8.12 electrons, and dxy + dx²−y² − (dxz + dyz)/2 − dz² is −0.07, with z along the axis of Vzz. These counts move charge from anions to cations, so they compare only between sites with like neighbours, and to about 0.03 electron. A positive imbalance makes Vzz more positive, but uneven p orbitals, which aren't counted, often outweigh it.", "The isomer shift is against Ir metal, from the density at the nucleus by a straight line that is fitted to the measured shifts of 7 sites. So few sites make the known error itself unsure, and five of them are complex ions, which we calculated in salts of our own choice.", "The remaining notes are on the crystal's structure and ground state.", "Another structure of this formula, one from Alexandria in space group C2/c, lies 27 meV per atom below the crystal."]}, "run_times": {"this_property": ["r²SCAN single point with electric field gradients (8 atoms, 3,840 k-points, spin-polarised): 2.4 min on 16 vCPUs (Intel Xeon).", "r²SCAN single point with electric field gradients on a coarser k-mesh as a check (8 atoms, 1,728 k-points, spin-polarised): 1.7 min on 16 vCPUs (Intel Xeon).", "r²SCAN single point (8 atoms, 900 k-points, spin-polarised): 60 s on 16 vCPUs (AMD EPYC).", "Together these used 81 vCPU-minutes."]}}